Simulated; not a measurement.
{"formula": "Cs3CePu2Te6", "space_group": "C2/m", "property": "electric field gradients and quadrupole couplings", "method": {"name": "r²SCAN+rVV10", "program": "dft", "known_error": "In our tests on 74 crystals, none a known magnet or with a U, 83 quadrupole couplings lay typically 10% from the measured ones, but small ones can be far off, and in four salts with nearly degenerate d orbitals Fe's Mössbauer splittings were mostly 1.6 to 3 times too large."}, "notes": ["The gradients are for atoms at rest. Vzz is the tensor's principal value of largest size. A coupling is the size of eQVzz/h, for the isotope's tabulated quadrupole moment Q (Stone, IAEA, INDC(NDS)-0833, 2021). A site's number counts its element's sites in the structure's order.", "Spin–orbit coupling is left out, which can move the gradients at and beside Ce, Pu and Te. In our tests it moved some heavy elements' by next to nothing, and Bi's in Bi₂Se₃ by over half.", "The gradients are those of the magnetic state, whose order, uneven filling of the orbitals or slight distortion can give a site a gradient or an asymmetry that the structure's symmetry forbids. Where it makes a site's atoms differ, the largest is given. An NQR line leaves out the hyperfine field of that order, which would split it.", "The remaining notes are on the crystal's structure and ground state.", "r²SCAN leaves the 4f electron of trivalent Ce at the Fermi level, which can make an insulator a metal. A partly filled 4f shell has several states in r²SCAN, and a calculation can end in one that is up to 0.1 eV per atom above the lowest.", "A partly filled 5f shell has several states in r²SCAN, and a calculation can end in one that is up to 0.1 eV per atom above the lowest, with another gap and another ranking of the magnetic orders.", "Beside the open 4f shell of trivalent Ce, Eu or Yb, the gap in r²SCAN+rVV10 usually opens at the 4f levels, and was 4 to 8 times too narrow in our tests on five oxides.", "r²SCAN+rVV10 can choose the wrong magnetic order, or give one to a crystal that really has none."], "caution": "The crystal's structure or ground state is in some doubt; see the notes after the results.", "structure": {"cell": {"a": 8.089, "b": 13.893, "c": 9.212, "beta": 106.93}, "sites": [["Cs", "2a", 0, 0, 0], ["Cs", "4g", 0, 0.3351, 0], ["Ce", "2d", 0, 0.5, 0.5], ["Pu", "4h", 0, 0.1668, 0.5], ["Te", "4i", 0.2275, 0, 0.6932], ["Te", "8j", 0.2332, 0.3312, 0.6945]], "relaxed_in": "r²SCAN+rVV10", "starting_structure": "a calculated one from the Alexandria database"}, "values": {"sites": {"Cs1": {"Vzz_1e21_V_per_m2": -9.02, "asymmetry": 0.03, "Vzz_axis": "at 43° to its shortest bond (to Te)", "isotope": "133Cs", "quadrupole_coupling_size_MHz": 0.748, "highest_NQR_line_MHz": 0.16}, "Cs2": {"Vzz_1e21_V_per_m2": -8.98, "asymmetry": 0.03, "Vzz_axis": "at 44° to its shortest bond (to Te)", "isotope": "133Cs", "quadrupole_coupling_size_MHz": 0.745, "highest_NQR_line_MHz": 0.16}, "Ce": {"Vzz_1e21_V_per_m2": null}, "Pu": {"Vzz_1e21_V_per_m2": null}, "Te1": {"Vzz_1e21_V_per_m2": 1.97, "asymmetry": 0.77}, "Te2": {"Vzz_1e21_V_per_m2": -2.65, "asymmetry": 0.65}}}, "ground_state": {"method": "r²SCAN+rVV10", "program": "dft", "energy_above_hull_meV_per_atom": 0, "magnetic_order": "ferromagnetic", "kind_of_order_is_decided_in_this_method": false}, "notes_on_the_results": {"notes": ["In 10²¹ V/m², Vzz comes out as +2.07 (asymmetry 0.18) at Ce and +7.78 (asymmetry 0.14) at Pu. That isn't given as a value, since the f shell may be partly filled, and this calculation can't be relied on for which of its orbitals are filled.", "The remaining notes are on the crystal's structure and ground state.", "The ground state's moments on plutonium are the spins alone, without the orbital moments that spin–orbit coupling brings. The real moments on plutonium, and their order, may be quite different, or they may vanish.", "The magnetic order is undecided, since the runs disagree on how the lowest states rank.", "The magnetic order is in doubt, since the runs that ranked the orders may have filled the orbitals differently.", "An earlier run with moments ended about 16 meV per atom below the ground state that is given, in a state of the electrons that the final runs didn't find again. So the crystal's energy is probably too high by about that, and the differences between its magnetic orders are in doubt."]}, "run_times": {"this_property": ["r²SCAN+rVV10 single point with electric field gradients (12 atoms, 100 k-points, spin-polarised): 18 min on 16 vCPUs (Intel Xeon)."]}}